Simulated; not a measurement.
{"material": "amorphous SiO₂/largely crystalline HfO₂ with an oxide layer of 50% Sn and 50% W, at 10.9×10¹⁴ cations/cm²", "family": "thinner and thicker dipole layers between amorphous silica and largely crystalline hafnia", "design": {"dopant": "W", "codopant": "Sn", "share": 50, "cations": 12}, "added_cations_1e14_per_cm2": {"Sn": 5.44, "W": 5.44}, "method": "Learned potentials made this structure. NEP89 quenched the two films, and PET-MAD relaxed them, and then, with every mass set to 25 u, melted the middle of the stack at 5000 K, held it at 3200 K for 4.5 ps, cooled it to 1400 K in 9 ps and then to 100 K, and relaxed it. r²SCAN at 500 eV (PAW, Γ point, dipole correction) then relaxed it for up to 12 steps, towards 0.12 eV/Å. Atoms tagged 0 stayed where the potentials put them, and those tagged 2 moved as one body. The undoped stacks' and crystalline oxides' values were calculated beforehand in the DFT code, with the same PAW files. A threshold shift is the vacuum step of a blank, which is the same stack with a layer of HfO₂, less this stack's. The blank's layer has as many cations as this one. What HSE06 adds to the blank is taken from a blank with eight. No cell was tested for whether bonds still join the silica to the hafnia.", "check_against_measurements": "At this dose the method failed its check. With La, Al and Y, mean shifts from the blank were 0.37 V off, where predicting no shift gives 0.29, though the three came out in the measured order. From the stack with no layer, which wasn't the check's zero, they were 0.20 V off. The measured values were interpolated or scaled from other doses, and the other elements and quantities are unchecked at this one. No measured shift was compared for Sn. No measured shift was compared for W.", "limits": "There is no silicon channel, gate metal or fixed charge, and the layer was put at the interface by hand. The potentials have no explicit long-range electrostatics. PET-MAD's energies favour large dipoles more than r²SCAN's do, so it probably exaggerates differences between layers. The slab's free faces can set its gap. The melt's height is fixed by an assumed volume for each oxide, which the added thickness mostly repeats.", "note": "This is one small glass. Its step scatters from glass to glass by 0.6 to 1.2 V, depending on the layer, so only the mean of many is a prediction. A state's shares are as the DFT code divides it among the atoms, and another division would give other shares.", "zero_of_the_shifts": "The blank only adds HfO₂ to HfO₂, which should shift nothing, yet its vacuum step lies 0.41 ± 0.05 V from that of the stack with no layer, for an unknown cause. So the zero of these shifts is unsure by about that much, and those from the blank were mostly more negative than the measured ones.", "threshold_shift_of_all_cells_V": {"mean": -0.424, "standard_error": 0.084, "cells": 115, "mean_from_the_stack_with_no_layer": -0.031}, "r2SCAN": {"vacuum_step_hafnia_less_silica_eV": -0.438, "slab_gap_eV": 2.624, "highest_filled_state_shares": {"Si": 0.0, "O": 0.95, "Hf": 0.05, "Sn": 0.0, "W": 0.0}, "lowest_empty_state_shares": {"Si": 0.03, "O": 0.4, "Hf": 0.0, "Sn": 0.0, "W": 0.56}, "threshold_shift_V": -1.491, "largest_force_left_eV_per_angstrom": 0.296, "dopants": {"Sn": {"effective_coordination_number": 5.61, "oxygen_bond_angstrom": 2.061, "share_of_its_oxygens_on_Si": 0.29, "share_of_its_oxygens_on_Hf": 0.52}, "W": {"effective_coordination_number": 4.34, "oxygen_bond_angstrom": 1.817, "share_of_its_oxygens_on_Si": 0.23, "share_of_its_oxygens_on_Hf": 0.23}}, "Si_O_Si_bridges": 40, "oxygens_on_one_Si": 16, "O_O_bonds": 0}, "structure_from_the_learned_potentials": {"cell_angstrom": [10.5, 10.5, 32.0], "elements": "Si Si O O Si O O Si O Si Si Si O O O O Si Si O O O O Si O O O O O Si O Si O O O O O Si O Si O Si O O O O O O O O O Si O Si Si Si Si O Si O O O O O Si Si O O O O O O Si O Hf O Hf O O O O O O O O O Hf O Hf Hf O O O O O O Hf Hf O Hf Hf O O O O O O Hf Hf O Hf Hf Hf O O Hf O Hf O O Hf O Hf O O Hf Hf O Hf O O O O O O Hf O O O O Hf O Hf O O O O O O Sn O O W O O O O O Sn W W O O O O Sn O O O Sn W O O W O O O O O O W O Sn O Sn O O", "tags": "011000010001101000101101010110100101011010111000000101110001111011010101222121111121211212211212111121122221112122212222222212112221112211221111111111111111111111111111111111111111111111", "positions_angstrom": [[4.136, 7.156, 6.449], [6.908, 1.924, 12.602], [7.262, 2.905, 13.852], [8.192, 3.64, 8.768], [0.783, 10.255, 6.101], [3.46, 0.611, 9.134], [5.888, 6.121, 8.668], [2.558, 6.806, 10.622], [10.328, 5.417, 8.046], [1.398, 2.364, 6.595], [1.23, 7.497, 6.02], [6.641, 7.013, 13.086], [7.484, 7.103, 11.686], [1.045, 3.868, 6.171], [2.665, 2.757, 10.22], [9.166, 0.664, 8.966], [3.33, 0.616, 7.526], [4.938, 7.411, 9.065], [7.039, 0.391, 13.078], [4.761, 0.127, 6.987], [4.236, 0.661, 14.231], [7.695, 6.719, 14.294], [5.347, 4.935, 7.646], [3.161, 0.655, 11.788], [4.253, 4.158, 8.555], [2.924, 5.421, 13.988], [7.31, 9.97, 7.202], [1.238, 7.429, 9.973], [8.862, 6.464, 11.124], [4.71, 5.647, 6.33], [8.59, 3.427, 10.341], [0.608, 2.029, 7.976], [0.932, 1.259, 5.466], [1.061, 0.66, 10.197], [3.703, 7.352, 8.008], [2.404, 5.328, 9.949], [5.804, 9.42, 7.271], [4.266, 4.466, 11.367], [7.468, 6.2, 15.824], [8.168, 1.87, 6.821], [10.472, 1.52, 9.374], [9.794, 10.191, 6.698], [3.123, 2.912, 13.226], [5.312, 2.143, 12.284], [5.261, 0.826, 19.29], [0.265, 6.257, 5.577], [1.03, 7.616, 7.65], [5.348, 8.243, 6.203], [2.071, 10.156, 7.12], [5.714, 8.797, 8.774], [7.937, 3.423, 7.194], [10.06, 2.758, 10.313], [8.584, 0.428, 7.445], [2.588, 1.148, 10.362], [3.467, 4.118, 9.982], [3.891, 10.452, 19.581], [6.418, 3.913, 7.017], [10.377, 4.962, 6.484], [2.784, 7.264, 5.593], [4.096, 7.354, 10.461], [10.144, 1.772, 20.763], [8.662, 4.866, 11.054], [7.655, 2.444, 11.252], [0.256, 6.779, 8.815], [3.926, 1.543, 12.901], [5.782, 8.335, 13.332], [2.973, 2.084, 6.896], [9.348, 7.034, 9.68], [0.846, 8.879, 5.25], [0.16, 3.715, 15.628], [8.918, 4.305, 6.239], [6.554, 3.323, 15.245], [3.594, 0.289, 26.686], [10.214, 7.286, 25.222], [6.08, 2.037, 24.922], [8.807, 5.319, 22.529], [6.077, 5.536, 24.929], [4.591, 7.492, 22.793], [8.894, 8.466, 18.543], [10.017, 3.758, 23.099], [7.529, 0.392, 22.954], [1.964, 6.824, 22.917], [0.828, 9.035, 24.93], [9.747, 6.276, 20.757], [0.826, 5.537, 24.935], [4.789, 7.917, 17.463], [3.574, 9.608, 18.223], [2.301, 2.038, 26.314], [6.178, 0.382, 21.463], [8.842, 3.786, 26.691], [8.803, 2.042, 24.726], [2.077, 8.896, 21.185], [7.6, 1.754, 20.901], [3.556, 2.044, 24.73], [7.062, 8.878, 21.44], [10.213, 3.787, 25.219], [3.48, 2.168, 22.611], [0.416, 7.057, 18.033], [8.772, 6.329, 19.034], [8.86, 2.08, 22.569], [6.078, 9.036, 24.927], [2.234, 0.465, 22.716], [2.342, 3.688, 22.198], [3.554, 9.035, 24.733], [3.592, 3.786, 26.688], [8.8, 5.536, 24.734], [2.3, 5.535, 26.319], [0.788, 7.357, 21.486], [4.586, 9.498, 20.774], [8.707, 9.211, 22.644], [2.299, 9.035, 26.317], [8.74, 2.708, 19.357], [8.842, 0.289, 26.681], [8.841, 7.286, 26.692], [7.548, 9.035, 26.315], [8.432, 4.165, 20.745], [10.216, 0.287, 25.214], [6.401, 3.785, 26.74], [3.551, 5.536, 24.732], [7.55, 2.038, 26.311], [3.591, 7.286, 26.687], [4.966, 0.287, 25.216], [6.403, 0.288, 26.74], [1.151, 3.785, 26.746], [3.341, 5.366, 22.542], [7.548, 5.535, 26.317], [7.443, 3.589, 22.944], [6.305, 3.894, 21.336], [1.153, 0.288, 26.74], [1.151, 7.289, 26.75], [6.4, 7.287, 26.743], [4.386, 7.095, 19.299], [2.712, 0.894, 20.174], [10.023, 0.332, 23.072], [4.963, 3.786, 25.215], [8.802, 9.033, 24.732], [4.716, 3.866, 23.183], [6.312, 2.23, 16.385], [0.828, 2.038, 24.927], [4.963, 7.284, 25.216], [4.808, 0.217, 23.069], [5.787, 7.218, 20.954], [6.997, 6.033, 22.086], [1.727, 9.073, 16.481], [9.165, 1.445, 15.137], [10.097, 9.129, 21.193], [5.58, 5.766, 13.08], [8.803, 6.468, 16.716], [0.936, 0.226, 21.097], [0.579, 6.33, 15.014], [6.709, 3.342, 19.123], [3.088, 5.606, 18.765], [7.953, 0.792, 18.414], [7.327, 4.59, 15.84], [6.346, 9.025, 18.331], [1.702, 4.761, 17.915], [4.19, 4.208, 18.685], [3.143, 0.148, 16.352], [4.202, 4.499, 13.278], [0.921, 6.043, 13.263], [10.11, 2.006, 17.803], [4.538, 9.27, 15.853], [2.175, 6.025, 20.331], [7.201, 9.854, 15.922], [5.254, 2.477, 18.107], [9.401, 4.52, 18.305], [9.646, 9.81, 16.647], [3.262, 6.601, 17.207], [0.102, 5.325, 16.812], [0.363, 8.873, 17.622], [6.944, 6.502, 19.459], [0.703, 4.423, 12.847], [0.0, 1.963, 16.062], [9.739, 7.283, 23.058], [3.612, 1.84, 17.204], [6.176, 6.912, 16.455], [2.236, 6.906, 12.214], [4.777, 5.328, 21.098], [0.783, 9.882, 18.964], [7.83, 9.74, 17.627], [10.004, 6.762, 12.305], [3.436, 9.194, 22.639], [1.509, 1.048, 15.562], [5.89, 9.935, 14.42], [5.048, 3.832, 14.77], [5.088, 2.206, 21.397]]}, "structure_after_r2SCAN": {"cell_angstrom": [10.5, 10.5, 32.0], "elements": "Si Si O O Si O O Si O Si Si Si O O O O Si Si O O O O Si O O O O O Si O Si O O O O O Si O Si O Si O O O O O O O O O Si O Si Si Si Si O Si O O O O O Si Si O O O O O O Si O Hf O Hf O O O O O O O O O Hf O Hf Hf O O O O O O Hf Hf O Hf Hf O O O O O O Hf Hf O Hf Hf Hf O O Hf O Hf O O Hf O Hf O O Hf Hf O Hf O O O O O O Hf O O O O Hf O Hf O O O O O O Sn O O W O O O O O Sn W W O O O O Sn O O O Sn W O O W O O O O O O W O Sn O Sn O O", "tags": "011000010001101000101101010110100101011010111000000101110001111011010101222121111121211212211212111121122221112122212222222212112221112211221111111111111111111111111111111111111111111111", "positions_angstrom": [[4.136, 7.156, 6.449], [6.969, 1.794, 12.345], [6.949, 2.983, 13.481], [8.192, 3.64, 8.768], [0.783, 10.255, 6.101], [3.46, 0.611, 9.134], [5.888, 6.121, 8.668], [2.657, 6.786, 10.687], [10.328, 5.417, 8.046], [1.398, 2.364, 6.595], [1.23, 7.497, 6.02], [6.872, 7.019, 13.077], [7.591, 7.122, 11.618], [1.045, 3.868, 6.171], [2.793, 2.716, 10.314], [9.166, 0.664, 8.966], [3.33, 0.616, 7.526], [4.938, 7.411, 9.065], [7.438, 0.43, 13.057], [4.761, 0.127, 6.987], [4.534, 0.532, 14.101], [8.006, 6.63, 14.178], [5.347, 4.935, 7.646], [3.045, 0.564, 11.829], [4.253, 4.158, 8.555], [3.066, 5.373, 13.783], [7.31, 9.97, 7.202], [1.319, 7.246, 9.95], [8.968, 6.48, 11.107], [4.71, 5.647, 6.33], [8.683, 3.457, 10.297], [0.608, 2.029, 7.976], [0.932, 1.259, 5.466], [1.066, 0.637, 10.169], [3.703, 7.352, 8.008], [2.614, 5.233, 10.267], [5.804, 9.42, 7.271], [4.691, 4.27, 11.36], [7.85, 6.06, 15.708], [8.168, 1.87, 6.821], [10.484, 1.509, 9.366], [9.794, 10.191, 6.698], [3.625, 2.805, 13.207], [5.44, 1.524, 11.814], [5.698, 0.793, 19.032], [0.265, 6.257, 5.577], [1.03, 7.616, 7.65], [5.348, 8.243, 6.203], [2.071, 10.156, 7.12], [5.714, 8.797, 8.774], [7.937, 3.423, 7.194], [10.148, 2.79, 10.268], [8.584, 0.428, 7.445], [2.593, 1.117, 10.383], [3.675, 4.037, 10.094], [4.323, 10.444, 19.384], [6.418, 3.913, 7.017], [10.377, 4.962, 6.484], [2.784, 7.264, 5.593], [4.157, 7.386, 10.478], [10.565, 1.767, 20.503], [8.78, 4.882, 11.02], [7.75, 2.407, 11.084], [0.256, 6.779, 8.815], [4.135, 1.325, 12.748], [6.092, 8.371, 13.34], [2.973, 2.084, 6.896], [9.384, 7.099, 9.661], [0.846, 8.879, 5.25], [0.875, 3.699, 15.561], [8.918, 4.305, 6.239], [6.703, 3.317, 15.06], [4.181, 0.338, 26.411], [10.801, 7.336, 24.947], [6.667, 2.086, 24.647], [9.325, 5.397, 22.278], [6.665, 5.585, 24.654], [5.189, 7.546, 22.562], [9.344, 8.43, 18.322], [10.548, 3.795, 22.791], [8.081, 0.436, 22.667], [2.633, 7.08, 22.71], [1.416, 9.084, 24.655], [10.342, 6.261, 20.546], [1.414, 5.587, 24.66], [5.21, 7.856, 17.291], [3.944, 9.576, 18.066], [2.888, 2.087, 26.039], [6.683, 0.424, 21.22], [9.43, 3.835, 26.416], [9.391, 2.091, 24.451], [2.582, 8.964, 20.868], [8.026, 1.962, 20.722], [4.144, 2.093, 24.455], [7.606, 9.013, 21.099], [10.801, 3.836, 24.944], [3.97, 2.2, 22.369], [0.85, 7.036, 17.882], [9.172, 6.078, 18.96], [9.397, 2.122, 22.334], [6.666, 9.085, 24.652], [2.755, 0.48, 22.486], [2.879, 3.77, 22.045], [4.142, 9.084, 24.458], [4.179, 3.835, 26.413], [9.388, 5.585, 24.459], [2.887, 5.585, 26.044], [1.343, 7.406, 21.27], [5.072, 9.521, 20.568], [9.225, 9.231, 22.372], [2.887, 9.084, 26.042], [9.159, 2.661, 19.073], [9.43, 0.338, 26.406], [9.428, 7.336, 26.417], [8.136, 9.084, 26.04], [8.758, 4.391, 20.321], [10.804, 0.336, 24.938], [6.989, 3.834, 26.465], [4.138, 5.585, 24.457], [8.138, 2.087, 26.036], [4.178, 7.335, 26.412], [5.554, 0.336, 24.941], [6.991, 0.338, 26.465], [1.738, 3.834, 26.471], [3.897, 5.455, 22.301], [8.136, 5.584, 26.042], [8.007, 3.719, 22.645], [6.752, 3.874, 21.113], [1.741, 0.337, 26.465], [1.738, 7.338, 26.475], [6.988, 7.336, 26.468], [4.794, 7.13, 19.143], [3.18, 0.948, 19.958], [10.575, 0.354, 22.778], [5.55, 3.835, 24.94], [9.39, 9.082, 24.457], [5.302, 3.902, 22.884], [6.568, 2.071, 16.053], [1.416, 2.088, 24.652], [5.551, 7.334, 24.941], [5.341, 0.246, 22.8], [6.338, 7.34, 20.718], [7.638, 6.345, 21.893], [2.147, 8.985, 16.26], [9.56, 1.721, 14.835], [10.601, 9.141, 20.921], [5.748, 5.83, 13.06], [9.174, 6.289, 16.622], [1.425, 0.254, 20.876], [0.839, 6.361, 14.96], [7.18, 3.275, 18.697], [3.605, 5.575, 18.681], [8.379, 0.736, 18.293], [7.716, 4.439, 15.591], [6.76, 8.995, 18.153], [2.152, 4.782, 17.916], [4.647, 4.126, 18.575], [3.5, 0.082, 16.202], [4.47, 4.494, 13.29], [1.061, 6.059, 13.199], [10.494, 1.924, 17.54], [4.989, 9.282, 15.79], [2.728, 5.998, 20.289], [7.703, 9.73, 15.745], [5.625, 2.415, 17.865], [9.914, 4.369, 18.092], [10.093, 9.857, 16.461], [3.745, 6.489, 17.059], [0.595, 5.301, 16.731], [0.777, 8.853, 17.42], [7.359, 6.55, 19.193], [0.856, 4.434, 12.771], [0.438, 1.958, 15.82], [10.352, 7.337, 22.809], [3.956, 1.796, 17.005], [6.555, 6.767, 16.329], [2.32, 7.082, 12.247], [5.359, 5.401, 20.873], [1.232, 9.929, 18.696], [8.271, 9.679, 17.481], [10.118, 6.766, 12.264], [3.916, 9.17, 22.398], [1.88, 0.94, 15.321], [6.295, 9.986, 14.383], [5.202, 4.055, 14.942], [5.534, 2.224, 21.098]]}, "run_times": ["melt and quench of 2 cells with the learned potential PET-MAD, 64 runs (186 atoms): 2,515 to 9,291 s each on 4 vCPUs (AMD EPYC, Intel Xeon).", "r²SCAN relaxation, 127 runs (186 atoms): 167 to 864 s each on 16 vCPUs (AMD EPYC, Intel Xeon).", "HSE06 single point, 4 runs (186 atoms): 613 to 890 s each on 16 vCPUs (AMD EPYC)."]}